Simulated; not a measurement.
{"formula": "La2NCl3", "space_group": "Ibam", "property": "band gap", "method": {"name": "HSE06, without phonons or spin–orbit coupling, but for the values that name the coupling", "program": "dft", "known_error": "In our tests on ten ionic halides to which it gave 4 to 6 eV, HSE06 was 1.1 to 2.6 eV narrower than the measured band gap."}, "caution": "The crystal's structure or ground state is in some doubt; see the notes after the results.", "values": {"band_gap_eV": 4.47, "gap_type": "direct", "valence_top_at": "Γ", "conduction_bottom_at": "Γ", "least_direct_gap_eV": 4.47, "band_gap_with_spin_orbit_eV": 4.46}, "structure": {"cell": {"a": 6.946, "b": 13.829, "c": 6.171}, "sites": [["La", "8j", 0.177, 0.0937, 0], ["N", "4a", 0, 0, 0.25], ["Cl", "4b", 0.5, 0, 0.25], ["Cl", "8j", 0.1886, 0.8031, 0]], "relaxed_in": "r²SCAN", "starting_structure": "a calculated one from the Materials Project"}, "ground_state": {"method": "r²SCAN", "program": "dft", "energy_above_hull_meV_per_atom": 0, "band_gap_eV": 3.77, "magnetic_order": "none"}, "notes_on_the_results": {"notes": ["The gap with spin–orbit coupling is HSE06's, less the 0.01 eV that the coupling takes from the gap in r²SCAN on this structure.", "The remaining notes are on the crystal's structure and ground state.", "Learned potentials relaxed some other structures of this formula and put them higher, and DFT didn't calculate them, so one may still be lower."]}, "run_times": {"this_property": ["HSE06 single point with band energies (12 atoms, 16 k-points, bands at 5 k-points): 19 s on 16 vCPUs (AMD EPYC).", "r²SCAN+SOC single point with band energies (12 atoms, 32 k-points, with a search for the band edges over many further k-points): 12 s on 16 vCPUs (AMD EPYC).", "Together these used 8.3 vCPU-minutes.", "Of these, the runs added for a study of the band edges with spin–orbit coupling (methods run: r²SCAN+SOC) used 3.2 vCPU-minutes.", "A calculation may also rest on runs that weren't added for it."]}}